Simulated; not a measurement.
{"series": "Rh(acac)(cod)* + O* → Rh(cyclo[CCH2CH2CHCHCH2CH2CH])(acac)* + OH* (acac is acetylacetonate, C5H7O2) (cod is 1,5-cyclooctadiene, C8H12), on the clean faces of conductors", "what_changes": "the face", "about": "These values are gathered from the members' own records, and the series may have further members that aren't given here. A pair of members is compared in the methods that have both. The methods disagree on it if two put it in opposite orders, each by more than any stated margin, and it's otherwise too close to tell if one is within that margin. Signs are counted likewise. A percentage is null where the mean size is within the margin. Agreement between methods doesn't show that they're right.", "quantities": [{"quantity": "the reaction's energy, in eV", "methods_and_checks": ["Plane-wave PAW DFT. rev-vdW-DF2 made the structures and vibrations, from starts that learned potentials proposed, and r²SCAN+rVV10, optB88-vdW and RPBE are single points on those structures. optB88-vdW is close kin to rev-vdW-DF2, so their agreement shows little, and RPBE has no dispersion, so it binds large fragments too weakly. A star marks what is adsorbed. Each fragment is alone in its cell on a clean face, where a film that grows is crowded and rough. Energies are electronic, with no zero-point energy unless they say so. Against 9 binding energies of H, O and small molecules on Ru, Rh and Ir, derived from measurements, the mean absolute error was 0.33 eV (29% of the mean size) in rev-vdW-DF2, 0.49 (43%) in r²SCAN+rVV10, 0.33 (29%) in optB88-vdW and 0.29 (25%) in RPBE. In rev-vdW-DF2, all of them were too strong. RPBE's error is mostly that of NH₃ and two alkanes, which it binds too weakly or not at all. In rev-vdW-DF2, 7 differences between them of over 0.2 eV (0.61 on average) were 25% off, and 100% had the right sign. So rev-vdW-DF2 missed our pass mark (0.2 eV and 25%, with differences under 50% off and 85% right in sign). Trends between faces are barely tested. No measured case had a halogen, a precursor or a large ligand, or was on Mo or a compound. In all 26 whole reactions that were checked against tabulated enthalpies (of metal halides, carbonyls and RuO₄), all four methods put the way from the gaseous precursor to the film too far uphill, by a mean 1.6 to 1.9 eV a molecule (47% to 57% of the mean size). Their spread doesn't show this error, and how it's shared among the steps is unknown."], "members": [{"member": "Rh(100)", "rev-vdW-DF2": -0.68, "r²SCAN+rVV10": -0.75, "optB88-vdW": -0.62, "RPBE": -0.53}, {"member": "Rh(211)", "note": "Rh(cyclo[CCH2CH2CHCHCH2CH2CH])(acac)* has a ring that lies on the slab, and holds its Rh by only one carbon, so it's well on the way to splitting.", "rev-vdW-DF2": -0.55, "r²SCAN+rVV10": -0.58, "optB88-vdW": -0.46, "RPBE": -0.44}], "agreement": {"margin": 0.05, "all methods but RPBE": {"on_each_member's_sign": {"agree": 2, "disagree": 0}, "on_each_pair's_order": {"agree": 1, "disagree": 0}}, "all methods": {"on_each_member's_sign": {"agree": 2, "disagree": 0}, "on_each_pair's_order": {"agree": 1, "disagree": 0}}, "r²SCAN+rVV10 against rev-vdW-DF2": {"on_each_member's_sign": {"agree": 2, "disagree": 0}, "on_each_pair's_order": {"agree": 1, "disagree": 0}, "mean_difference": -0.05, "mean_absolute_difference_as_percent_of_the_mean_size": 8.1, "mean_absolute_difference_in_changes_between_members_as_percent_of_their_mean_size": 30.8}, "optB88-vdW against rev-vdW-DF2": {"on_each_member's_sign": {"agree": 2, "disagree": 0}, "on_each_pair's_order": {"agree": 1, "disagree": 0}, "mean_difference": 0.075, "mean_absolute_difference_as_percent_of_the_mean_size": 12.2, "mean_absolute_difference_in_changes_between_members_as_percent_of_their_mean_size": 23.1}, "RPBE against rev-vdW-DF2": {"on_each_member's_sign": {"agree": 2, "disagree": 0}, "on_each_pair's_order": {"agree": 1, "disagree": 0}, "mean_difference": 0.13, "mean_absolute_difference_as_percent_of_the_mean_size": 21.1, "mean_absolute_difference_in_changes_between_members_as_percent_of_their_mean_size": 30.8}}}, {"quantity": "the barrier, as the rise from the reactants to the highest of them, the top and the products, in eV", "methods_and_checks": ["Plane-wave PAW DFT. rev-vdW-DF2 made the structures and vibrations, from starts that learned potentials proposed, and r²SCAN+rVV10, optB88-vdW and RPBE are single points on those structures. optB88-vdW is close kin to rev-vdW-DF2, so their agreement shows little, and RPBE has no dispersion, so it binds large fragments too weakly. A star marks what is adsorbed. Each fragment is alone in its cell on a clean face, where a film that grows is crowded and rough. Energies are electronic, with no zero-point energy unless they say so. Against 15 barriers of small molecules on Ru, Rh, Ir and NiAl, derived from measurements (three are those of functionals that match molecular beams, one of them RPBE), the mean absolute error was 0.41 eV (46% of the mean size) in rev-vdW-DF2, 0.50 (55%) in r²SCAN+rVV10, 0.35 (39%) in optB88-vdW and 0.16 (18%) in RPBE. On average rev-vdW-DF2 put the 7 from the gas 0.56 eV (77%) too low, the 5 splittings on the surface 0.29 eV (31%) too low and the 3 recombinations 0.28 eV (22%) too high. In rev-vdW-DF2, 29 differences between them of over 0.2 eV (0.87 on average) were 58% off, and 86% had the right sign. So rev-vdW-DF2 missed our pass mark (0.2 eV and 25%, with differences under 50% off and 85% right in sign). RPBE met it. Trends between faces are barely tested. No measured case had a halogen, a precursor or a large ligand, or was on Mo or a silicide. In all 26 whole reactions that were checked against tabulated enthalpies (of metal halides, carbonyls and RuO₄), all four methods put the way from the gaseous precursor to the film too far uphill, by a mean 1.6 to 1.9 eV a molecule (47% to 57% of the mean size). Their spread doesn't show this error, and how it's shared among the steps is unknown."], "members": [{"member": "Rh(100)", "rev-vdW-DF2": 0.46, "r²SCAN+rVV10": 0.54, "optB88-vdW": 0.51, "RPBE": 0.56}, {"member": "Rh(211)", "note": "Rh(cyclo[CCH2CH2CHCHCH2CH2CH])(acac)* has a ring that lies on the slab, and holds its Rh by only one carbon, so it's well on the way to splitting.", "rev-vdW-DF2": 1.27, "r²SCAN+rVV10": 1.35, "optB88-vdW": 1.27, "RPBE": 1.3}], "agreement": {"margin": 0.05, "all methods but RPBE": {"on_each_member's_sign": {"agree": 2, "disagree": 0}, "on_each_pair's_order": {"agree": 1, "disagree": 0}}, "all methods": {"on_each_member's_sign": {"agree": 2, "disagree": 0}, "on_each_pair's_order": {"agree": 1, "disagree": 0}}, "r²SCAN+rVV10 against rev-vdW-DF2": {"on_each_member's_sign": {"agree": 2, "disagree": 0}, "on_each_pair's_order": {"agree": 1, "disagree": 0}, "mean_difference": 0.08, "mean_absolute_difference_as_percent_of_the_mean_size": 9.2, "mean_absolute_difference_in_changes_between_members_as_percent_of_their_mean_size": 0.0}, "optB88-vdW against rev-vdW-DF2": {"on_each_member's_sign": {"agree": 2, "disagree": 0}, "on_each_pair's_order": {"agree": 1, "disagree": 0}, "mean_difference": 0.025, "mean_absolute_difference_as_percent_of_the_mean_size": 2.9, "mean_absolute_difference_in_changes_between_members_as_percent_of_their_mean_size": 6.2}, "RPBE against rev-vdW-DF2": {"on_each_member's_sign": {"agree": 2, "disagree": 0}, "on_each_pair's_order": {"agree": 1, "disagree": 0}, "mean_difference": 0.065, "mean_absolute_difference_as_percent_of_the_mean_size": 7.5, "mean_absolute_difference_in_changes_between_members_as_percent_of_their_mean_size": 8.6}}}]}